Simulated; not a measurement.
{"formula": "K2SeBr6", "space_group": "Fm-3m", "property": "orbital make-up of the electronic states", "method": {"name": "r²SCAN+rVV10, with Löwdin's projections of the states", "program": "our DFT code", "known_error": "In our tests on 61 crystals, our DFT code and VASP agreed within 0.05 eV on a centre and 1 point on a share nine times in ten, but another choice of orbitals often changes a share by 10 to 60% of itself, and typically moves a centre by 0.1 eV, or by 0.3 for an early metal's d and 0.7 for a metal's p."}, "notes": ["Our DFT code projects the states on free atoms' orbitals, made orthogonal by Löwdin's method, and our own script averages over energy, so counts and shares are approximate.", "A shell's centre is the mean energy of the middle 80% of its filled states, over all its element's atoms, and its marks are the means around their 10% and 90% points. Its count includes its share of the bonds, so a formally empty shell has one too.", "Energies are from the valence-band top, and states are counted down to −17 eV. A shell may have gaps between its marks, so its centre is a mean and needn't be a level. Weight in a distant band can pull a mark far out, and the centre too.", "The shares of the highest filled and the lowest empty state are means over any states that are degenerate with them. Those within 0.3 eV can differ, since a flatter band nearby can outweigh that state.", "The rest of the states lies in shells that aren't named, such as most elements' outer s, or in no orbital, as between the atoms. Most metals' empty p shells aren't projected on, so their neighbours' counts and shares take in part of that weight.", "These states are calculated without spin–orbit coupling, which would split Br 4p and Se 4p.", "The remaining notes are on the crystal's structure and ground state.", "A real form can lie above another if it is made at high pressure or temperature. DFT can also misrank two forms, as r²SCAN puts rutile above anatase, and hcp Co above bcc.", "The gap of a halide in r²SCAN+rVV10 is typically 25 to 35% too narrow, by our tests."], "values": {"filled_shells": {"K 3p": {"electrons_per_atom": 6.0, "centre_eV": -12.39, "lower_mark_eV": -12.4, "upper_mark_eV": -12.3}, "Se 4p": {"electrons_per_atom": 3.2, "centre_eV": null, "lower_mark_eV": null, "upper_mark_eV": -4.0}, "Br 4p": {"electrons_per_atom": 5.4, "centre_eV": -1.4, "lower_mark_eV": -3.7, "upper_mark_eV": -0.3}}, "shares_within_0.3_eV_of_the_valence_band_top_percent": {"Br 4p": 95, "the rest": 5}, "shares_within_0.3_eV_of_the_conduction_band_bottom_percent": {"Se 4p": 48, "Br 4p": 45, "the rest": 7}, "shares_of_the_highest_filled_state_percent": {"Br 4p": 100}, "shares_of_the_lowest_empty_state_percent": {"Se 4p": 50, "Br 4p": 42, "the rest": 8}}, "structure": {"cell": {"a": 10.357}, "sites": [["K", "8c", 0.25, 0.25, 0.25], ["Se", "4a", 0, 0, 0], ["Br", "24e", 0.2482, 0, 0]], "relaxed_in": "r²SCAN+rVV10", "starting_structure": "a measured one from the Crystallography Open Database"}, "ground_state": {"method": "r²SCAN+rVV10", "program": "our DFT code", "energy_above_hull_meV_per_atom": 8, "magnetic_order": "none"}, "notes_on_the_results": {"notes": ["Part of Se 4p lies far down, among the s bands, which pull its lower mark down to −11.2 eV, and can pull its centre too, which comes out at −5.10 eV, so neither is given as a value.", "The highest energy at which K 3p holds most of the states is −12.34 eV, and the next band begins 0.15 eV above that.", "The remaining notes are on the crystal's structure and ground state.", "The crystal lies 8 meV per atom above another structure of this formula, one built by analogy with a form of K₂TeBr₆, in space group P2_1/c."]}, "run_times": {"this_property": ["Our DFT code, r²SCAN+rVV10 single point with density of states (9 atoms, 5×5×5 k-mesh, 10×10×10 k-mesh for the density of states): 9 s on 16 vCPUs (AMD EPYC)."]}}